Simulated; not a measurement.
{"formula": "Nb2PdSi2", "space_group": "C2/m", "property": "optical response and colour of a metal", "method": {"name": "r²SCAN", "program": "dft", "known_error": "In our tests on 21 metals, its reflectance near 633 nm missed the measured one by 4 percentage points in the median, but by 19 to 28 in copper, TiN and AuAl₂, and in an earlier test by 38 in VN."}, "notes": ["The spectrum is that of independent particles, without local fields or spin–orbit coupling. The free electrons' damping isn't calculated, but taken as 0.1 eV. The transitions between bands are smeared by 0.1 eV, and their lifetimes, which would smooth peaks and dips, are left out.", "A reflectance is a flat surface's at normal incidence, and the colour is that of its mirror reflection in daylight. They and ε are means over polarisations. The film is free-standing and has that mean ε, and the sunlight is AM1.5G. The sphere is far smaller than the wavelength, and a value for a range is a mean over photon energy.", "The lowest plasmon is taken as the first energy at which ε₁ rises through zero with an ε₂ under 2, or under 5 if that zero is sharp. The strongest peak of energy loss can lie far higher. Over 8 eV ε₁ often grazes zero, so the plasmon can be many eV wide, and another zero could have counted. Its energy hasn't been tested against measurement."], "values": {"unscreened_plasma_energy_of_free_electrons_eV": 2.26, "least_unscreened_plasma_energy_over_polarisations_eV": 1.94, "polarisation_of_plasmon_and_onset": "in the direction in which the crystal conducts best", "lowest_plasmon_eV": 20.11, "interband_onset_eV": null, "reflectance_percent": {"450 nm": 49, "550 nm": 51, "633 nm": 54, "650 nm": 54}, "permittivity_at_633_nm": {"ε1": 3.5, "ε2": 22}, "interband_ε2": {"0.5 eV": 66, "0.75 eV": 48, "1 eV": 37, "1.25 eV": 29, "1.5 eV": 28, "2 eV": 22, "3 eV": 15, "5 eV": 11}, "colour_CIELAB": {"L*": 77, "a*": 0, "b*": 2, "C*": 2}, "sunlight_absorbed_by_an_opaque_piece_percent": 45, "daylight_through_a_10_nm_film_percent": 22, "width_of_hyperbolic_range_eV": 0.0, "absorption_of_a_small_sphere_in_water_um2_per_um3": {"400 to 700 nm": 13, "700 to 1350 nm": 4.4}, "mean_interband_ε2_from_800_to_2500_nm": 39}, "structure": {"cell": {"a": 10.244, "b": 3.702, "c": 9.344, "beta": 119.84}, "sites": [["Nb", "4i", 0.0311, 0, 0.1872], ["Nb", "4i", 0.1985, 0, 0.6012], ["Pd", "4i", 0.2934, 0, 0.1451], ["Si", "4i", 0.3692, 0, 0.938], ["Si", "4i", 0.469, 0, 0.608]], "relaxed_in": "r²SCAN", "starting_structure": "a calculated one from the Open Quantum Materials Database"}, "ground_state": {"method": "r²SCAN", "program": "dft", "energy_above_hull_meV_per_atom": 38, "magnetic_order": "none"}, "notes_on_the_results": {"notes": ["The free electrons' plasma energy is 2.26 eV (2.6 at 54° from c, 2.2 along b and 1.9 at 25° from a). The plasmon is given for light polarised in the direction in which the crystal conducts best. That polarisation's ε₁ first rises through zero at 0.42 eV, but with an ε₂ of 85 that is too damped to count as a plasmon. The lowest zero that is sharp, or has little loss, is the plasmon at 20.11 eV.", "For light polarised in the direction in which the crystal conducts best, the ε₂ of the transitions between bands is already over 1 at 0.3 eV, the lowest energy that is looked at, so no onset is given. A clear window, in which it stays under 1 just above the plasmon, is looked for only where the plasmon lies under 5 eV.", "At 633 nm, by axis, ε is −2.4 + 23i at 19° from a, 4.3 + 21i at 11° from c and 8.6 + 23i along b. Depending on the polarisation, the reflectance runs from 52 to 58%, a contrast of 6 points.", "The absorption of a small sphere of it in water has no strong, clear peak between 0.5 and 5 eV, but rises to 43 μm² per μm³ by 5 eV. The sphere's plasmon needs ε₁ near −3.5 and a small ε₂.", "From 5.35 eV to 7.33 eV, ε₁ is negative for one polarisation and positive for another, and that is the widest of several such stretches. But to count as hyperbolic it has to be larger in size than ε₂ in both, and no such range is 0.05 eV wide. Within that stretch it comes nearest at 6.28 eV, where ε is −1.6 + 11i at 58° from c and 1.4 + 9.5i at 28° from a."]}, "run_times": {"this_property": ["r²SCAN single point with independent-particle optics (10 atoms, 432 k-points, 216-point k-mesh for the optics, 130 bands, k·p interpolation between the k-points): 44 s on 16 vCPUs (AMD EPYC)."]}}